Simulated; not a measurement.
{"formula": "CaRh2Zn2", "space_group": "P4/mbm", "property": "Bader charges", "method": {"name": "r²SCAN, with Bader's analysis of the density", "program": "our DFT code", "known_error": "In our tests on over 100 crystals, our DFT code's and VASP's mean charges of an element differed by 0.01 e in the median, and by about 0.3 e at most, in perchlorates, where our DFT code's match a calculation with all the electrons."}, "notes": ["A Bader charge is not an oxidation state: in a salt it's usually smaller, and in an alloy it also counts how the atoms share the space.", "Our own script averages the atoms' charges, and gives any maximum of the density on a bond between two like atoms of a non-metal or metalloid to those atoms.", "Electrons between the atoms, as in an electride, count as an atom's unless the density has a maximum there."], "structure": {"cell": {"a": 7.267, "c": 3.003}, "sites": [["Ca", "2a", 0, 0, 0], ["Rh", "4h", 0.1649, 0.6649, 0.5], ["Zn", "4g", 0.3723, 0.8723, 0]], "relaxed_in": "r²SCAN", "starting_structure": "a calculated one from the Alexandria database"}, "values": {"mean_charges_e": {"Ca": 1.29, "Rh": -0.85, "Zn": 0.2}, "mean_basin_volumes_Å3": {"Ca": 12.5, "Rh": 20.7, "Zn": 12.7}}, "ground_state": {"method": "r²SCAN", "program": "our DFT code", "energy_above_hull_meV_per_atom": 95, "magnetic_order": "none"}, "run_times": {"this_property": ["Our DFT code, r²SCAN single point with Bader charges (10 atoms, 550 k-points): 28 s on 4 vCPUs (AMD EPYC)."]}}